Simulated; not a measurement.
{"formula": "BaLa2(Te3O8)(TeO3)2", "space_group": "C2/c", "property": "infrared spectrum", "method": {"name": "r²SCAN, from the harmonic vibrations at Γ and the Born charges", "program": "dft", "known_error": "In our tests of r²SCAN on 200 measured infrared and Raman lines of 41 crystals, half of the frequencies were within 1.6% and nine in ten within 7%, soft ones worst, but no intensity was compared with a measurement."}, "notes": ["By symmetry, the optical modes are 31Ag + 32Bg, seen in Raman spectra alone; and 33Au + 33Bu, seen in infrared spectra alone.", "Only a few kinds of bond are examined in naming a mode's motion, so it may also stretch others.", "The lines are at their harmonic, transverse frequencies. Stability away from Γ wasn't calculated. Intensities are areas, averaged over directions and for a mole of the formula as it's written. A relative one has the largest as 100, and is null where symmetry forbids the line. Brackets give the direction of the field that is absorbed. Only the main shares of the kinetic energy are given.", "The values leave out spin–orbit coupling.", "The remaining notes are on the crystal's structure and ground state.", "The gap in r²SCAN is typically 20 to 30% too narrow, by our tests."], "caution": "Some of these results are doubtful; see the notes after them.", "values": {"infrared_active_lines": 66, "strongest_line_cm-1": 652, "its_intensity_km_per_mol": 2046, "total_intensity_km_per_mol": 16171, "highest_polar_longitudinal_frequency_cm-1": 815, "lines": [{"frequency_cm-1": 37, "symmetry": "Bu (⊥ b)", "relative_intensity": 0, "raman_active": false, "kinetic_energy": "Ba 66%, O 25%"}, {"frequency_cm-1": 37, "symmetry": "Au (∥ b)", "relative_intensity": 8, "raman_active": false, "kinetic_energy": "Ba 63%, O 30%"}, {"frequency_cm-1": 48, "symmetry": "Au (∥ b)", "relative_intensity": 0, "raman_active": false, "kinetic_energy": "Ba 41%, Te 39%"}, {"frequency_cm-1": 50, "symmetry": "Bg", "relative_intensity": null, "raman_active": true, "kinetic_energy": "Te 56%, La 29%, O 15%"}, {"frequency_cm-1": 54, "symmetry": "Bu (⊥ b)", "relative_intensity": 0, "raman_active": false, "kinetic_energy": "Te 67%, O 16%"}, {"frequency_cm-1": 59, "symmetry": "Bu (⊥ b)", "relative_intensity": 3, "raman_active": false, "kinetic_energy": "Te 50%, Ba 23%, O 18%"}, {"frequency_cm-1": 61, "symmetry": "Bg", "relative_intensity": null, "raman_active": true, "kinetic_energy": "Te 62%, O 27%"}, {"frequency_cm-1": 72, "symmetry": "Ag", "relative_intensity": null, "raman_active": true, "kinetic_energy": "Te 57%, La 29%"}, {"frequency_cm-1": 75, "symmetry": "Bg", "relative_intensity": null, "raman_active": true, "kinetic_energy": "Te 58%, O 21%, La 21%"}, {"frequency_cm-1": 75, "symmetry": "Au (∥ b)", "relative_intensity": 0, "raman_active": false, "kinetic_energy": "Te 59%, O 25%"}, {"frequency_cm-1": 76, "symmetry": "Ag", "relative_intensity": null, "raman_active": true, "kinetic_energy": "Te 51%, La 38%"}, {"frequency_cm-1": 78, "symmetry": "Bu (⊥ b)", "relative_intensity": 1, "raman_active": false, "kinetic_energy": "Te 52%, O 29%"}, {"frequency_cm-1": 79, "symmetry": "Bu (⊥ b)", "relative_intensity": 2, "raman_active": false, "kinetic_energy": "Ba 48%, Te 26%, O 18%"}, {"frequency_cm-1": 81, "symmetry": "Au (∥ b)", "relative_intensity": 0, "raman_active": false, "kinetic_energy": "Te 49%, O 44%"}, {"frequency_cm-1": 84, "symmetry": "Au (∥ b)", "relative_intensity": 0, "raman_active": false, "kinetic_energy": "Ba 48%, La 24%, Te 19%"}, {"frequency_cm-1": 84, "symmetry": "Ag", "relative_intensity": null, "raman_active": true, "kinetic_energy": "Te 51%, O 38%"}, {"frequency_cm-1": 88, "symmetry": "Bg", "relative_intensity": null, "raman_active": true, "kinetic_energy": "Te 60%, O 20%, La 20%"}, {"frequency_cm-1": 89, "symmetry": "Bu (⊥ b)", "relative_intensity": 5, "raman_active": false, "kinetic_energy": "Te 41%, O 38%, Ba 18%"}, {"frequency_cm-1": 91, "symmetry": "Ag", "relative_intensity": null, "raman_active": true, "kinetic_energy": "Te 56%, O 25%, La 19%"}, {"frequency_cm-1": 93, "symmetry": "Bg", "relative_intensity": null, "raman_active": true, "kinetic_energy": "Te 74%, O 20%", "motion": "shifts Te₃O₈ groups"}, {"frequency_cm-1": 94, "symmetry": "Ag", "relative_intensity": null, "raman_active": true, "kinetic_energy": "Te 65%, O 21%", "motion": "turns Te₃O₈ groups"}, {"frequency_cm-1": 94, "symmetry": "Au (∥ b)", "relative_intensity": 2, "raman_active": false, "kinetic_energy": "Te 62%, O 21%"}, {"frequency_cm-1": 107, "symmetry": "Au (∥ b)", "relative_intensity": 1, "raman_active": false, "kinetic_energy": "Te 50%, Ba 34%"}, {"frequency_cm-1": 109, "symmetry": "Au (∥ b)", "relative_intensity": 2, "raman_active": false, "kinetic_energy": "Te 51%, La 33%"}, {"frequency_cm-1": 109, "symmetry": "Bu (⊥ b)", "relative_intensity": 2, "raman_active": false, "kinetic_energy": "O 43%, Te 31%, Ba 15%"}, {"frequency_cm-1": 112, "symmetry": "Bg", "relative_intensity": null, "raman_active": true, "kinetic_energy": "O 47%, Te 46%"}, {"frequency_cm-1": 114, "symmetry": "Ag", "relative_intensity": null, "raman_active": true, "kinetic_energy": "Te 64%, O 22%"}, {"frequency_cm-1": 119, "symmetry": "Au (∥ b)", "relative_intensity": 0, "raman_active": false, "kinetic_energy": "Ba 43%, Te 40%, O 16%"}, {"frequency_cm-1": 120, "symmetry": "Ag", "relative_intensity": null, "raman_active": true, "kinetic_energy": "Te 73%, O 20%"}, {"frequency_cm-1": 120, "symmetry": "Bg", "relative_intensity": null, "raman_active": true, "kinetic_energy": "Te 56%, O 26%, La 18%"}, {"frequency_cm-1": 121, "symmetry": "Bu (⊥ b)", "relative_intensity": 0, "raman_active": false, "kinetic_energy": "Ba 51%, Te 21%, O 19%"}, {"frequency_cm-1": 124, "symmetry": "Bg", "relative_intensity": null, "raman_active": true, "kinetic_energy": "Te 57%, O 31%"}, {"frequency_cm-1": 129, "symmetry": "Bu (⊥ b)", "relative_intensity": 0, "raman_active": false, "kinetic_energy": "Te 69%, O 26%", "motion": "bends Te₃O₈ groups"}, {"frequency_cm-1": 136, "symmetry": "Bu (⊥ b)", "relative_intensity": 12, "raman_active": false, "kinetic_energy": "La 42%, Te 30%, O 25%"}, {"frequency_cm-1": 136, "symmetry": "Au (∥ b)", "relative_intensity": 10, "raman_active": false, "kinetic_energy": "La 65%, O 20%"}, {"frequency_cm-1": 137, "symmetry": "Bg", "relative_intensity": null, "raman_active": true, "kinetic_energy": "Te 47%, La 41%"}, {"frequency_cm-1": 137, "symmetry": "Bu (⊥ b)", "relative_intensity": 25, "raman_active": false, "kinetic_energy": "La 53%, Te 27%, O 19%"}, {"frequency_cm-1": 141, "symmetry": "Ag", "relative_intensity": null, "raman_active": true, "kinetic_energy": "La 50%, O 28%, Te 22%"}, {"frequency_cm-1": 143, "symmetry": "Au (∥ b)", "relative_intensity": 0, "raman_active": false, "kinetic_energy": "Te 43%, La 33%, O 17%"}, {"frequency_cm-1": 148, "symmetry": "Bu (⊥ b)", "relative_intensity": 14, "raman_active": false, "kinetic_energy": "Te 52%, La 24%, O 23%", "motion": "bends Te₃O₈ groups"}, {"frequency_cm-1": 152, "symmetry": "Bg", "relative_intensity": null, "raman_active": true, "kinetic_energy": "O 38%, La 38%, Te 23%"}, {"frequency_cm-1": 153, "symmetry": "Ag", "relative_intensity": null, "raman_active": true, "kinetic_energy": "La 55%, Te 30%, O 15%"}, {"frequency_cm-1": 154, "symmetry": "Ag", "relative_intensity": null, "raman_active": true, "kinetic_energy": "Te 48%, La 33%, O 19%"}, {"frequency_cm-1": 155, "symmetry": "Au (∥ b)", "relative_intensity": 0, "raman_active": false, "kinetic_energy": "O 48%, Te 24%, La 21%"}, {"frequency_cm-1": 160, "symmetry": "Bg", "relative_intensity": null, "raman_active": true, "kinetic_energy": "O 48%, La 38%"}, {"frequency_cm-1": 166, "symmetry": "Bu (⊥ b)", "relative_intensity": 5, "raman_active": false, "kinetic_energy": "O 67%, Te 18%"}, {"frequency_cm-1": 168, "symmetry": "Au (∥ b)", "relative_intensity": 0, "raman_active": false, "kinetic_energy": "La 42%, O 29%, Te 23%"}, {"frequency_cm-1": 171, "symmetry": "Ag", "relative_intensity": null, "raman_active": true, "kinetic_energy": "O 65%, Te 23%"}, {"frequency_cm-1": 175, "symmetry": "Bg", "relative_intensity": null, "raman_active": true, "kinetic_energy": "Te 47%, O 34%, La 18%"}, {"frequency_cm-1": 175, "symmetry": "Bu (⊥ b)", "relative_intensity": 10, "raman_active": false, "kinetic_energy": "La 44%, Te 25%, O 23%"}, {"frequency_cm-1": 177, "symmetry": "Bg", "relative_intensity": null, "raman_active": true, "kinetic_energy": "O 52%, Te 30%, La 18%"}, {"frequency_cm-1": 177, "symmetry": "Ag", "relative_intensity": null, "raman_active": true, "kinetic_energy": "O 82%", "motion": "bends Te₃O₈ groups"}, {"frequency_cm-1": 178, "symmetry": "Au (∥ b)", "relative_intensity": 2, "raman_active": false, "kinetic_energy": "O 54%, Te 26%, La 15%", "motion": "bends Te₃O₈ groups"}, {"frequency_cm-1": 190, "symmetry": "Bu (⊥ b)", "relative_intensity": 0, "raman_active": false, "kinetic_energy": "O 70%"}, {"frequency_cm-1": 190, "symmetry": "Au (∥ b)", "relative_intensity": 1, "raman_active": false, "kinetic_energy": "O 84%"}, {"frequency_cm-1": 196, "symmetry": "Bu (⊥ b)", "relative_intensity": 11, "raman_active": false, "kinetic_energy": "O 76%", "motion": "turns TeO₃ groups"}, {"frequency_cm-1": 204, "symmetry": "Ag", "relative_intensity": null, "raman_active": true, "kinetic_energy": "O 91%"}, {"frequency_cm-1": 212, "symmetry": "Au (∥ b)", "relative_intensity": 6, "raman_active": false, "kinetic_energy": "O 89%"}, {"frequency_cm-1": 213, "symmetry": "Bg", "relative_intensity": null, "raman_active": true, "kinetic_energy": "O 78%"}, {"frequency_cm-1": 223, "symmetry": "Bg", "relative_intensity": null, "raman_active": true, "kinetic_energy": "O 90%"}, {"frequency_cm-1": 225, "symmetry": "Au (∥ b)", "relative_intensity": 10, "raman_active": false, "kinetic_energy": "O 92%", "motion": "turns TeO₃ groups"}, {"frequency_cm-1": 228, "symmetry": "Bu (⊥ b)", "relative_intensity": 36, "raman_active": false, "kinetic_energy": "O 83%", "motion": "stretches La–O"}, {"frequency_cm-1": 228, "symmetry": "Bg", "relative_intensity": null, "raman_active": true, "kinetic_energy": "O 90%", "motion": "bends Te₃O₈ groups"}, {"frequency_cm-1": 231, "symmetry": "Ag", "relative_intensity": null, "raman_active": true, "kinetic_energy": "O 88%"}, {"frequency_cm-1": 236, "symmetry": "Ag", "relative_intensity": null, "raman_active": true, "kinetic_energy": "O 95%", "motion": "stretches La–O"}, {"frequency_cm-1": 243, "symmetry": "Bg", "relative_intensity": null, "raman_active": true, "kinetic_energy": "O 96%", "motion": "turns TeO₃ groups"}, {"frequency_cm-1": 244, "symmetry": "Bu (⊥ b)", "relative_intensity": 30, "raman_active": false, "kinetic_energy": "O 90%", "motion": "turns TeO₃ groups"}, {"frequency_cm-1": 250, "symmetry": "Bu (⊥ b)", "relative_intensity": 24, "raman_active": false, "kinetic_energy": "O 85%", "motion": "bends Te₃O₈ groups"}, {"frequency_cm-1": 253, "symmetry": "Au (∥ b)", "relative_intensity": 0, "raman_active": false, "kinetic_energy": "O 87%", "motion": "bends Te₃O₈ groups"}, {"frequency_cm-1": 254, "symmetry": "Ag", "relative_intensity": null, "raman_active": true, "kinetic_energy": "O 93%", "motion": "bends Te₃O₈ groups"}, {"frequency_cm-1": 270, "symmetry": "Bg", "relative_intensity": null, "raman_active": true, "kinetic_energy": "O 79%, Te 20%"}, {"frequency_cm-1": 275, "symmetry": "Au (∥ b)", "relative_intensity": 4, "raman_active": false, "kinetic_energy": "O 94%", "motion": "bends Te₃O₈ groups"}, {"frequency_cm-1": 277, "symmetry": "Bu (⊥ b)", "relative_intensity": 0, "raman_active": false, "kinetic_energy": "O 88%", "motion": "bends Te₃O₈ groups"}, {"frequency_cm-1": 280, "symmetry": "Ag", "relative_intensity": null, "raman_active": true, "kinetic_energy": "O 90%", "motion": "bends Te₃O₈ groups"}, {"frequency_cm-1": 291, "symmetry": "Bg", "relative_intensity": null, "raman_active": true, "kinetic_energy": "O 92%"}, {"frequency_cm-1": 291, "symmetry": "Ag", "relative_intensity": null, "raman_active": true, "kinetic_energy": "O 88%", "motion": "bends Te₃O₈ groups"}, {"frequency_cm-1": 298, "symmetry": "Au (∥ b)", "relative_intensity": 0, "raman_active": false, "kinetic_energy": "O 92%", "motion": "bends Te₃O₈ groups"}, {"frequency_cm-1": 308, "symmetry": "Bu (⊥ b)", "relative_intensity": 22, "raman_active": false, "kinetic_energy": "O 93%", "motion": "bends Te₃O₈ groups"}, {"frequency_cm-1": 318, "symmetry": "Au (∥ b)", "relative_intensity": 4, "raman_active": false, "kinetic_energy": "O 95%", "motion": "bends TeO₃ groups"}, {"frequency_cm-1": 321, "symmetry": "Bu (⊥ b)", "relative_intensity": 8, "raman_active": false, "kinetic_energy": "O 92%", "motion": "bends TeO₃ groups"}, {"frequency_cm-1": 321, "symmetry": "Ag", "relative_intensity": null, "raman_active": true, "kinetic_energy": "O 95%", "motion": "bends TeO₃ groups"}, {"frequency_cm-1": 324, "symmetry": "Bg", "relative_intensity": null, "raman_active": true, "kinetic_energy": "O 93%", "motion": "bends TeO₃ groups"}, {"frequency_cm-1": 330, "symmetry": "Bg", "relative_intensity": null, "raman_active": true, "kinetic_energy": "O 91%", "motion": "bends Te₃O₈ groups"}, {"frequency_cm-1": 343, "symmetry": "Bu (⊥ b)", "relative_intensity": 6, "raman_active": false, "kinetic_energy": "O 95%"}, {"frequency_cm-1": 363, "symmetry": "Au (∥ b)", "relative_intensity": 1, "raman_active": false, "kinetic_energy": "O 94%", "motion": "stretches La–O"}, {"frequency_cm-1": 364, "symmetry": "Ag", "relative_intensity": null, "raman_active": true, "kinetic_energy": "O 94%", "motion": "stretches La–O"}, {"frequency_cm-1": 369, "symmetry": "Bu (⊥ b)", "relative_intensity": 9, "raman_active": false, "kinetic_energy": "O 96%", "motion": "bends TeO₃ groups"}, {"frequency_cm-1": 369, "symmetry": "Bg", "relative_intensity": null, "raman_active": true, "kinetic_energy": "O 94%"}, {"frequency_cm-1": 372, "symmetry": "Au (∥ b)", "relative_intensity": 18, "raman_active": false, "kinetic_energy": "O 92%", "motion": "bends Te₃O₈ groups"}, {"frequency_cm-1": 378, "symmetry": "Ag", "relative_intensity": null, "raman_active": true, "kinetic_energy": "O 92%", "motion": "bends Te₃O₈ groups"}, {"frequency_cm-1": 379, "symmetry": "Au (∥ b)", "relative_intensity": 0, "raman_active": false, "kinetic_energy": "O 93%", "motion": "bends TeO₃ groups"}, {"frequency_cm-1": 390, "symmetry": "Au (∥ b)", "relative_intensity": 4, "raman_active": false, "kinetic_energy": "O 91%", "motion": "bends TeO₃ groups"}, {"frequency_cm-1": 392, "symmetry": "Ag", "relative_intensity": null, "raman_active": true, "kinetic_energy": "O 95%", "motion": "bends TeO₃ groups"}, {"frequency_cm-1": 397, "symmetry": "Bg", "relative_intensity": null, "raman_active": true, "kinetic_energy": "O 93%", "motion": "bends Te₃O₈ groups"}, {"frequency_cm-1": 403, "symmetry": "Bu (⊥ b)", "relative_intensity": 54, "raman_active": false, "kinetic_energy": "O 89%", "motion": "stretches La–O"}, {"frequency_cm-1": 408, "symmetry": "Ag", "relative_intensity": null, "raman_active": true, "kinetic_energy": "O 92%", "motion": "bends TeO₃ groups"}, {"frequency_cm-1": 413, "symmetry": "Bg", "relative_intensity": null, "raman_active": true, "kinetic_energy": "O 90%", "motion": "bends TeO₃ groups"}, {"frequency_cm-1": 424, "symmetry": "Bu (⊥ b)", "relative_intensity": 0, "raman_active": false, "kinetic_energy": "O 90%", "motion": "stretches La–O"}, {"frequency_cm-1": 424, "symmetry": "Au (∥ b)", "relative_intensity": 2, "raman_active": false, "kinetic_energy": "O 91%", "motion": "stretches Te–O"}, {"frequency_cm-1": 450, "symmetry": "Bg", "relative_intensity": null, "raman_active": true, "kinetic_energy": "O 89%"}, {"frequency_cm-1": 453, "symmetry": "Ag", "relative_intensity": null, "raman_active": true, "kinetic_energy": "O 93%"}, {"frequency_cm-1": 601, "symmetry": "Bu (⊥ b)", "relative_intensity": 72, "raman_active": false, "kinetic_energy": "O 88%", "motion": "stretches Te–O antisymmetrically"}, {"frequency_cm-1": 608, "symmetry": "Bg", "relative_intensity": null, "raman_active": true, "kinetic_energy": "O 89%", "motion": "stretches Te–O"}, {"frequency_cm-1": 609, "symmetry": "Au (∥ b)", "relative_intensity": 83, "raman_active": false, "kinetic_energy": "O 89%", "motion": "stretches Te–O antisymmetrically"}, {"frequency_cm-1": 611, "symmetry": "Ag", "relative_intensity": null, "raman_active": true, "kinetic_energy": "O 89%", "motion": "stretches Te–O antisymmetrically"}, {"frequency_cm-1": 632, "symmetry": "Bu (⊥ b)", "relative_intensity": 2, "raman_active": false, "kinetic_energy": "O 89%", "motion": "stretches Te–O antisymmetrically"}, {"frequency_cm-1": 634, "symmetry": "Bg", "relative_intensity": null, "raman_active": true, "kinetic_energy": "O 90%", "motion": "stretches Te–O antisymmetrically"}, {"frequency_cm-1": 636, "symmetry": "Ag", "relative_intensity": null, "raman_active": true, "kinetic_energy": "O 91%", "motion": "stretches Te–O"}, {"frequency_cm-1": 652, "symmetry": "Bu (⊥ b)", "relative_intensity": 100, "raman_active": false, "kinetic_energy": "O 89%", "motion": "stretches Te–O"}, {"frequency_cm-1": 657, "symmetry": "Au (∥ b)", "relative_intensity": 0, "raman_active": false, "kinetic_energy": "O 90%", "motion": "stretches Te–O"}, {"frequency_cm-1": 667, "symmetry": "Ag", "relative_intensity": null, "raman_active": true, "kinetic_energy": "O 89%", "motion": "stretches Te–O antisymmetrically"}, {"frequency_cm-1": 669, "symmetry": "Au (∥ b)", "relative_intensity": 49, "raman_active": false, "kinetic_energy": "O 91%", "motion": "stretches Te–O antisymmetrically"}, {"frequency_cm-1": 673, "symmetry": "Bg", "relative_intensity": null, "raman_active": true, "kinetic_energy": "O 90%", "motion": "stretches Te–O"}, {"frequency_cm-1": 677, "symmetry": "Bu (⊥ b)", "relative_intensity": 11, "raman_active": false, "kinetic_energy": "O 90%", "motion": "stretches Te–O antisymmetrically"}, {"frequency_cm-1": 693, "symmetry": "Bg", "relative_intensity": null, "raman_active": true, "kinetic_energy": "O 89%", "motion": "stretches Te–O antisymmetrically"}, {"frequency_cm-1": 699, "symmetry": "Ag", "relative_intensity": null, "raman_active": true, "kinetic_energy": "O 90%", "motion": "stretches Te–O antisymmetrically"}, {"frequency_cm-1": 705, "symmetry": "Au (∥ b)", "relative_intensity": 12, "raman_active": false, "kinetic_energy": "O 91%", "motion": "stretches Te–O"}, {"frequency_cm-1": 706, "symmetry": "Bg", "relative_intensity": null, "raman_active": true, "kinetic_energy": "O 89%", "motion": "stretches Te–O"}, {"frequency_cm-1": 711, "symmetry": "Bu (⊥ b)", "relative_intensity": 19, "raman_active": false, "kinetic_energy": "O 89%", "motion": "stretches Te–O antisymmetrically"}, {"frequency_cm-1": 744, "symmetry": "Ag", "relative_intensity": null, "raman_active": true, "kinetic_energy": "O 92%", "motion": "stretches Te–O"}, {"frequency_cm-1": 748, "symmetry": "Bu (⊥ b)", "relative_intensity": 9, "raman_active": false, "kinetic_energy": "O 92%", "motion": "stretches Te–O symmetrically"}, {"frequency_cm-1": 749, "symmetry": "Au (∥ b)", "relative_intensity": 8, "raman_active": false, "kinetic_energy": "O 93%", "motion": "stretches Te–O"}, {"frequency_cm-1": 751, "symmetry": "Bg", "relative_intensity": null, "raman_active": true, "kinetic_energy": "O 93%", "motion": "stretches Te–O"}, {"frequency_cm-1": 757, "symmetry": "Ag", "relative_intensity": null, "raman_active": true, "kinetic_energy": "O 92%", "motion": "stretches Te–O"}, {"frequency_cm-1": 758, "symmetry": "Au (∥ b)", "relative_intensity": 1, "raman_active": false, "kinetic_energy": "O 92%", "motion": "stretches Te–O symmetrically"}, {"frequency_cm-1": 771, "symmetry": "Bu (⊥ b)", "relative_intensity": 59, "raman_active": false, "kinetic_energy": "O 93%", "motion": "stretches Te–O"}, {"frequency_cm-1": 773, "symmetry": "Ag", "relative_intensity": null, "raman_active": true, "kinetic_energy": "O 93%", "motion": "stretches Te–O symmetrically"}, {"frequency_cm-1": 776, "symmetry": "Bg", "relative_intensity": null, "raman_active": true, "kinetic_energy": "O 91%", "motion": "stretches Te–O"}, {"frequency_cm-1": 810, "symmetry": "Au (∥ b)", "relative_intensity": 1, "raman_active": false, "kinetic_energy": "O 91%", "motion": "stretches Te–O"}]}, "structure": {"cell": {"a": 19.132, "b": 6.056, "c": 13.326, "beta": 107.97}, "sites": [["Ba", "4c", 0.25, 0.25, 0], ["La", "8f", 0.1746, 0.2251, 0.6692], ["Te", "4e", 0, 0.7063, 0.25], ["Te", "8f", 0.0541, 0.2521, 0.03], ["Te", "8f", 0.1423, 0.2455, 0.3397], ["O", "8f", 0.0599, 0.0987, 0.7071], ["O", "8f", 0.0647, 0.4639, 0.587], ["O", "8f", 0.0819, 0.2891, 0.9052], ["O", "8f", 0.1489, 0.1621, 0.1087], ["O", "8f", 0.1683, 0.2405, 0.4857], ["O", "8f", 0.2015, 0.4836, 0.3202], ["O", "8f", 0.2118, 0.0307, 0.3291]], "relaxed_in": "r²SCAN", "starting_structure": "a calculated one from the Materials Project"}, "ground_state": {"method": "r²SCAN", "program": "dft", "energy_above_hull_meV_per_atom": 0, "magnetic_order": "none"}, "notes_on_the_results": {"notes": ["The second strongest line, at 609 cm⁻¹, is 83% as strong as the strongest, so a small error could make them change places.", "The Born charges, as means over directions and each element's atoms, are 2.80 for Ba, 4.60 for La, 3.48 for Te and −2.10 for O. A line's dipole needn't follow from the mean Born charges, since their principal values run from 2.17 to 6.27 for Te and from −3.99 to −1.05 for O."]}, "run_times": {"this_property": ["r²SCAN DFPT Γ-point phonons, permittivity and Born charges with their ground state (44 atoms, 16 k-points, further k-points of its own for the field's response): 10 s on one H100 GPU."]}}